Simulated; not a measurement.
{"formula": "Rb2VO(P2O7)", "space_group": "P2_12_12_1", "property": "magnetic ground state among collinear orders", "method": {"name": "r²SCAN+U (U = 1 eV on V)", "program": "dft", "known_error": "On oxides and halides with a U in our tests, it told rightly whether a magnet has a net moment or is an antiferromagnet in 158 of 184, missed measured ordered moments by 0.3 μB on average, and gave an order to 10 of 11 that really have none. Its competing phases and elements may have used any of our builds. Put on one zero, their energies agreed within 0.13 meV per atom in nine of ten, but about one magnetic run in fifty ended in another state."}, "notes": ["The moments are spins alone, and a site's is that within a sphere whose radius is about 0.4 of its atom's shortest bond.", "A label such as O7 counts that element's sites, in the structure's order.", "A U can give moments to a compound with one d electron that really has none, as it does the metal SrVO₃, and VO₂, whose ions really pair."], "caution": "Some of these results are doubtful; see the notes after them.", "values": {"magnetic_order": "ferromagnetic", "kind_of_order_is_decided_in_this_method": false, "net_moment_μB_per_formula_unit": 1.0, "magnetisation_T": 0.056, "site_moments_μB": {"V": 0.71, "O7": -0.11}, "list_of_orders": [{"order": "parallel spins", "energy_meV_per_magnetic_atom": 0}, {"order": "spins opposed in none of the V–V pairs at 5.94 Å, all at 6.11 Å and none at 7.08 Å", "energy_meV_per_magnetic_atom": 0.0}, {"order": "spins opposed in all of the V–V pairs at 5.94 Å, half at 6.11 Å and all at 7.08 Å", "energy_meV_per_magnetic_atom": 0.0}, {"order": "spins opposed in half of the V–V pairs at 5.94 Å, all at 6.11 Å and none at 7.08 Å", "energy_meV_per_magnetic_atom": 0.1}]}, "structure": {"cell": {"a": 7.078, "b": 9.113, "c": 12.975}, "sites": [["Rb", "4a", 0.2269, 0.1702, 0.4079], ["Rb", "4a", 0.2285, 0.6085, 0.5912], ["V", "4a", 0.2471, 0.2414, 0.8081], ["P", "4a", 0.0056, 0.0282, 0.6521], ["P", "4a", 0.088, 0.0118, 0.1627], ["O", "4a", 0.0104, 0.6591, 0.3197], ["O", "4a", 0.0289, 0.9248, 0.0712], ["O", "4a", 0.055, 0.5609, 0.9553], ["O", "4a", 0.0542, 0.1694, 0.7123], ["O", "4a", 0.0908, 0.9254, 0.2647], ["O", "4a", 0.1335, 0.4379, 0.7834], ["O", "4a", 0.1765, 0.195, 0.9204], ["O", "4a", 0.1954, 0.9299, 0.6494]], "relaxed_in": "r²SCAN+U (U = 1 eV on V)", "starting_structure": "a measured one from the Crystallography Open Database"}, "ground_state": {"method": "r²SCAN+U", "program": "dft", "energy_above_hull_meV_per_atom": 0}, "notes_on_the_results": {"notes": ["By their coarse meshes of k-points, the list's energies can be several meV off.", "The lowest orders that were compared lie within 1 meV per magnetic atom of each other, so in this method the crystal would order only below about 10 K, if at all, unless other pairs of spins couple more strongly.", "The magnetic order is undecided, since the lowest states are too close to rank with confidence. One of them has opposed spins and no net moment, and the values are for another.", "This is the lowest state found from 11 collinear starts. The list's distances and energies, per V, are from rougher runs with fewer k-points, on the structure relaxed from parallel spins. With the full k-points, and relaxed only where that promised a gain, the best other state lies within 0.1 meV per V of it. In the rougher runs, an opposed order at +0.2 meV per V has a gap in r²SCAN+U that is 0.09 eV wider than parallel spins'. The list leaves out further states, from +0.1 up.", "The electrons with a U may settle in several states, and this is the lowest that a search found in this cell."]}}